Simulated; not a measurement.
{"formula": "BaSr2Pt2", "space_group": "P4/mbm", "property": "optical response and colour of a metal", "method": {"name": "r²SCAN", "program": "dft", "known_error": "In our tests on 21 metals, its reflectance near 633 nm missed the measured one by 4 percentage points in the median, but by 19 to 28 in copper, TiN and AuAl₂, and in an earlier test by 38 in VN."}, "notes": ["The spectrum is that of independent particles, without local fields or spin–orbit coupling. The free electrons' damping isn't calculated, but taken as 0.1 eV. The transitions between bands are smeared by 0.1 eV, and their lifetimes, which would smooth peaks and dips, are left out.", "A reflectance is a flat surface's at normal incidence, and the colour is that of its mirror reflection in daylight. They and ε are means over polarisations. The film is free-standing and has that mean ε, and the sunlight is AM1.5G. The sphere is far smaller than the wavelength, and a value for a range is a mean over photon energy. The dip is the lowest clear local minimum from 390 to 750 nm, and its place is only rough.", "The lowest plasmon is taken as the first energy at which ε₁ rises through zero with an ε₂ under 2, or under 5 if that zero is sharp. The strongest peak of energy loss can lie far higher."], "structure": {"cell": {"a": 8.139, "c": 4.537}, "sites": [["Ba", "2a", 0, 0, 0], ["Sr", "4h", 0.1604, 0.6604, 0.5], ["Pt", "4g", 0.3795, 0.8795, 0]], "relaxed_in": "r²SCAN", "starting_structure": "a calculated one from the Alexandria database"}, "values": {"unscreened_plasma_energy_of_free_electrons_eV": 2.0, "least_unscreened_plasma_energy_over_polarisations_eV": 1.78, "polarisation_of_plasmon_and_onset": "along c", "lowest_plasmon_eV": 6.47, "interband_onset_eV": null, "reflectance_percent": {"450 nm": 43, "550 nm": 47, "633 nm": 45, "650 nm": 48}, "permittivity_at_633_nm": {"ε1": 1.5, "ε2": 13}, "dip_in_reflectance": {"wavelength_nm": 400, "reflectance_percent": 37}, "interband_ε2": {"0.5 eV": 30, "0.75 eV": 26, "1 eV": 18, "1.25 eV": 17, "1.5 eV": 19, "2 eV": 12, "3 eV": 8.3, "5 eV": 4.8}, "colour_CIELAB": {"L*": 73, "a*": -7, "b*": 3, "C*": 8}, "sunlight_absorbed_by_an_opaque_piece_percent": 51, "daylight_through_a_10_nm_film_percent": 30, "width_of_hyperbolic_range_eV": 0.0, "absorption_of_a_small_sphere_in_water_um2_per_um3": {"400 to 700 nm": 21, "700 to 1350 nm": 6.1}, "mean_interband_ε2_from_800_to_2500_nm": 22}, "ground_state": {"method": "r²SCAN", "program": "dft", "energy_above_hull_meV_per_atom": 70, "magnetic_order": "none"}, "notes_on_the_results": {"notes": ["The free electrons' plasma energy is 2.00 eV (1.8 across c and 2.4 along c). The plasmon is given for light polarised along c, where the crystal conducts best. That polarisation's ε₁ first rises through zero at 0.34 eV, but with an ε₂ of 64 that is too damped to count as a plasmon. The lowest zero that is sharp, or has little loss, is the plasmon at 6.47 eV. By axis, the lowest plasmons are: none under 8 eV (a zero at 0.32 eV is too damped) across c and 6.47 eV (a zero at 0.34 eV is too damped) along c.", "For light polarised along c, the ε₂ of the transitions between bands is already over 1 at 0.3 eV, the lowest energy that is looked at, so no onset is given. A clear window, in which it stays under 1 just above the plasmon, is looked for only where the plasmon lies under 5 eV.", "At 633 nm, by axis, ε is 2.8 + 16i across c and −1.3 + 6.9i along c. Depending on the polarisation, it reflects 47% across c and 41% along c, a contrast of 6 points.", "Between 0.5 and 5 eV, a small sphere of it in water absorbs with its most prominent peak at 1.97 eV, where its cross-section for each volume is 17 μm² per μm³ and ε is −1.1 + 6.7i for the polarisation that absorbs most. By 5 eV that cross-section has risen further, to 105. The sphere's plasmon needs ε₁ near −3.5 and a small ε₂.", "From 0.64 eV to 2.02 eV, ε₁ is negative for one polarisation and positive for another, and that is the widest of several such stretches. But to count as hyperbolic it has to be larger in size than ε₂ in both, and no such range is 0.05 eV wide. Within that stretch it comes nearest at 1.08 eV, where ε is 16 + 16i across c and −11 + 20i along c."]}, "run_times": {"this_property": ["r²SCAN single point with independent-particle optics (10 atoms, 192 k-points, 96-point k-mesh for the optics, 199 bands, k·p interpolation between the k-points): 3.5 min on 4 vCPUs (Intel Xeon)."]}}